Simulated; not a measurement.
{"formula": "Fe2PdPt", "space_group": "Cmmm", "property": "band gap", "method": {"name": "HSE06, without phonons or spin–orbit coupling", "program": "dft", "known_error": "In our tests HSE06 closed several narrow gaps, of up to 0.3 eV, and an optical one of 0.75 eV. A zero can also be false where the real crystal has a lower symmetry."}, "notes": ["The remaining notes are on the crystal's structure and ground state.", "r²SCAN can give a metal moments that are too large, or that the real one lacks, and can choose the wrong order."], "values": {"band_gap_eV": 0.0}, "structure": {"cell": {"a": 5.457, "b": 7.42, "c": 2.727}, "sites": [["Fe", "4e", 0.25, 0.25, 0], ["Pd", "2c", 0.5, 0, 0.5], ["Pt", "2d", 0, 0, 0.5]], "relaxed_in": "r²SCAN", "starting_structure": "a calculated one from the Alexandria database"}, "ground_state": {"method": "r²SCAN", "program": "dft", "energy_above_hull_meV_per_atom": 0, "band_gap_eV": 0.0, "band_gap_with_spin_orbit_eV": 0.0, "magnetic_order": "ferromagnetic"}, "notes_on_the_results": {"notes": ["Neither spin has a gap at the Fermi level in HSE06."]}, "run_times": {"this_property": ["HSE06 single point with band energies (4 atoms, 250 k-points, bands at 11 k-points, spin-polarised): 3.4 min on 16 vCPUs (AMD EPYC).", "HSE06 single point (4 atoms, 250 k-points, spin-polarised): 1.9 min on 16 vCPUs (AMD EPYC).", "Together these used 84 vCPU-minutes."]}}